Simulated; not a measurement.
{"material": "amorphous SiO₂/largely crystalline HfO₂ with an oxide layer of 50% Ca and 50% La, at 3.6×10¹⁴ cations/cm²", "family": "thinner and thicker dipole layers between amorphous silica and largely crystalline hafnia", "design": {"dopant": "Ca", "codopant": "La", "share": 50, "cations": 4}, "added_cations_1e14_per_cm2": {"Ca": 1.81, "La": 1.81}, "method": "Learned potentials made this structure. NEP89 quenched the two films, and PET-MAD relaxed them, and then, with every mass set to 25 u, melted the middle of the stack at 5000 K, held it at 3200 K for 4.5 ps, cooled it to 1400 K in 9 ps and then to 100 K, and relaxed it. r²SCAN at 500 eV (PAW, Γ point, dipole correction) then relaxed it for up to 12 steps, towards 0.12 eV/Å. Atoms tagged 0 stayed where the potentials put them, and those tagged 2 moved as one body. The undoped stacks' and crystalline oxides' values were calculated beforehand in the DFT code, with the same PAW files. A threshold shift is the vacuum step of a blank, which is the same stack with a layer of HfO₂, less this stack's. The blank's layer has as many cations as this one. What HSE06 adds to the blank is taken from a blank with eight. No cell was tested for whether bonds still join the silica to the hafnia.", "check_against_measurements": "At this dose the method failed its check. With La, Al and Y, mean shifts from the blank were 0.165 V off, where predicting no shift gives 0.166, though the three came out in the measured order. From the stack with no layer, which wasn't the check's zero, they were 0.05 V off. The measured values were interpolated or scaled from other doses, and the other elements and quantities are unchecked at this one. No measured shift was compared for Ca. Measured with La alone, in other stacks: −55 mV for each 10¹⁴/cm² (Suarez-Segovia et al., IEEE Electron Device Letters), and −0.35 V from a cap of unknown dose (Sato et al., VLSI Symposium 2008).", "limits": "There is no silicon channel, gate metal or fixed charge, and the layer was put at the interface by hand. The potentials have no explicit long-range electrostatics. PET-MAD's energies favour large dipoles more than r²SCAN's do, so it probably exaggerates differences between layers. The slab's free faces can set its gap. The melt's height is fixed by an assumed volume for each oxide, which the added thickness mostly repeats.", "note": "This is one small glass. Its step scatters from glass to glass by 0.6 to 1.2 V, depending on the layer, so only the mean of many is a prediction. A state's shares are as the DFT code divides it among the atoms, and another division would give other shares.", "zero_of_the_shifts": "The blank only adds HfO₂ to HfO₂, which should shift nothing, yet its vacuum step lies 0.21 ± 0.05 V from that of the stack with no layer, for an unknown cause. So the zero of these shifts is unsure by about that much, and those from the blank were mostly more negative than the measured ones.", "threshold_shift_of_all_cells_V": {"mean": -0.35, "standard_error": 0.078, "cells": 127, "mean_from_the_stack_with_no_layer": -0.136}, "r2SCAN": {"vacuum_step_hafnia_less_silica_eV": -0.94, "slab_gap_eV": 4.416, "highest_filled_state_shares": {"Si": 0.01, "O": 0.91, "Hf": 0.03, "Ca": 0.01, "La": 0.04}, "lowest_empty_state_shares": {"Si": 0.0, "O": 0.4, "Hf": 0.58, "Ca": 0.0, "La": 0.01}, "threshold_shift_V": -0.591, "largest_force_left_eV_per_angstrom": 0.123, "dopants": {"Ca": {"effective_coordination_number": 3.95, "oxygen_bond_angstrom": 2.28, "share_of_its_oxygens_on_Si": 0.75, "share_of_its_oxygens_on_Hf": 0.25}, "La": {"effective_coordination_number": 4.56, "oxygen_bond_angstrom": 2.372, "share_of_its_oxygens_on_Si": 0.6, "share_of_its_oxygens_on_Hf": 0.4}}, "Si_O_Si_bridges": 43, "oxygens_on_one_Si": 9, "O_O_bonds": 0}, "structure_from_the_learned_potentials": {"cell_angstrom": [10.5, 10.5, 28.0], "elements": "Si O O Si O O O O O O O O O O Si O O O O Si O Si O Si O O O Si O O Si O Si Si O O O O O Si O O Si Si Si Si Si O O O O O O Si Si O O O Si Si Si Si O O O O O O Si Si O O O O Hf O O Hf Hf O O Hf O O O O O Hf Hf O O Hf Hf O O Hf O O O O O Hf O O O Hf Hf Hf O O Hf O O O Hf O O O O O O O O Hf O Hf Hf Hf Hf O O O O O O O O Hf Hf Hf Hf O O O O O Ca Ca La La O O O", "tags": "100111110011010010000000101011011001100100010100000110010011110011111001221221222221111112221121211121212221121212221122112211212111221212221111111111111", "positions_angstrom": [[5.345, 5.086, 9.978], [6.033, 1.217, 6.416], [3.886, 8.082, 8.732], [2.735, 7.174, 13.946], [8.706, 0.514, 12.921], [10.49, 7.351, 11.685], [9.702, 0.594, 10.239], [6.627, 3.912, 10.432], [4.447, 2.524, 8.143], [1.002, 2.716, 5.38], [0.606, 1.626, 12.026], [8.663, 2.698, 11.756], [8.086, 0.843, 8.102], [1.548, 7.778, 9.856], [3.244, 1.565, 8.673], [6.092, 9.52, 7.948], [1.998, 5.718, 14.319], [9.304, 9.105, 8.151], [6.905, 5.936, 6.145], [1.547, 9.244, 5.983], [5.449, 5.414, 8.395], [9.769, 4.477, 8.612], [0.288, 3.91, 7.512], [2.596, 6.413, 6.106], [6.191, 10.008, 12.64], [10.462, 9.365, 5.704], [7.586, 9.813, 10.236], [6.982, 0.121, 7.119], [0.755, 4.873, 17.206], [5.403, 6.295, 10.943], [2.14, 1.703, 5.994], [8.549, 5.357, 11.29], [5.47, 2.868, 11.208], [4.805, 9.402, 8.92], [7.857, 9.764, 6.05], [8.857, 3.386, 9.333], [9.154, 1.237, 16.82], [8.753, 5.523, 7.922], [1.642, 5.239, 5.508], [0.439, 5.083, 14.338], [5.622, 3.816, 6.244], [9.032, 7.354, 6.087], [8.516, 5.862, 6.358], [6.334, 10.368, 11.105], [4.952, 2.414, 6.592], [9.525, 1.255, 11.796], [9.152, 8.893, 6.516], [4.192, 6.049, 6.087], [2.104, 0.169, 5.442], [2.278, 7.878, 5.401], [9.487, 4.816, 5.497], [2.612, 1.562, 10.182], [2.593, 7.43, 12.27], [5.515, 5.344, 6.759], [2.284, 7.912, 8.484], [5.12, 9.426, 10.493], [2.138, 6.531, 7.661], [2.01, 1.713, 7.63], [8.75, 10.31, 9.198], [1.404, 8.158, 11.401], [10.145, 5.772, 11.387], [8.251, 3.851, 10.759], [3.814, 0.082, 8.51], [1.738, 9.137, 7.587], [0.103, 5.214, 9.888], [5.902, 1.402, 10.671], [0.16, 4.981, 12.711], [0.313, 3.601, 15.015], [1.986, 0.887, 11.565], [0.465, 4.179, 5.922], [3.65, 2.209, 5.645], [1.562, 9.766, 11.49], [7.327, 10.083, 22.554], [2.079, 3.072, 22.571], [7.642, 8.338, 18.441], [2.079, 10.076, 22.559], [4.522, 6.569, 22.62], [2.421, 8.324, 18.518], [5.952, 3.072, 21.08], [9.766, 3.076, 22.617], [7.326, 3.079, 22.548], [0.706, 10.077, 21.088], [9.768, 6.579, 22.611], [3.8, 8.291, 16.968], [8.724, 6.419, 18.293], [8.776, 10.137, 18.801], [6.288, 8.248, 16.999], [4.94, 3.079, 17.146], [7.48, 4.828, 18.506], [2.079, 6.579, 22.57], [4.523, 3.067, 22.615], [0.708, 3.078, 21.097], [2.328, 4.842, 18.467], [10.07, 6.165, 15.176], [10.092, 4.827, 20.802], [5.033, 9.999, 17.238], [2.115, 8.324, 20.608], [0.994, 10.127, 18.982], [5.003, 10.234, 15.185], [6.405, 1.314, 16.911], [7.363, 8.326, 20.603], [10.334, 6.79, 17.079], [10.09, 8.328, 20.796], [3.521, 6.539, 18.771], [2.118, 4.829, 20.615], [8.621, 8.327, 22.185], [3.371, 1.319, 22.193], [7.693, 1.392, 18.399], [4.928, 2.807, 15.216], [7.365, 4.834, 20.599], [2.438, 1.303, 18.519], [4.522, 10.069, 22.618], [6.241, 4.884, 16.954], [9.768, 10.077, 22.611], [8.618, 1.327, 22.182], [7.362, 1.328, 20.596], [8.759, 3.34, 18.041], [6.211, 6.588, 18.964], [10.091, 1.33, 20.798], [4.835, 1.32, 20.796], [6.297, 10.081, 18.899], [3.712, 4.894, 16.836], [4.84, 4.823, 20.805], [3.371, 8.319, 22.193], [6.29, 3.047, 18.921], [4.928, 6.588, 17.309], [8.618, 4.827, 22.185], [10.224, 10.084, 17.404], [5.953, 10.073, 21.085], [3.472, 3.115, 18.659], [3.811, 1.244, 17.012], [0.985, 6.677, 18.935], [2.115, 1.332, 20.608], [4.839, 8.321, 20.802], [2.231, 8.563, 14.521], [7.328, 6.578, 22.564], [1.055, 8.453, 17.009], [0.709, 6.578, 21.093], [5.958, 6.573, 21.09], [3.374, 4.82, 22.198], [10.48, 2.918, 16.943], [3.536, 10.037, 18.774], [3.062, 1.056, 12.737], [5.579, 3.013, 12.762], [0.946, 2.912, 18.835], [9.06, 8.484, 16.921], [4.143, 4.425, 14.043], [5.127, 7.907, 12.345], [6.581, 1.195, 14.29], [2.831, 0.251, 14.843], [4.296, 6.759, 14.137], [4.34, 3.842, 10.486], [1.186, 1.166, 16.805]]}, "structure_after_r2SCAN": {"cell_angstrom": [10.5, 10.5, 28.0], "elements": "Si O O Si O O O O O O O O O O Si O O O O Si O Si O Si O O O Si O O Si O Si Si O O O O O Si O O Si Si Si Si Si O O O O O O Si Si O O O Si Si Si Si O O O O O O Si Si O O O O Hf O O Hf Hf O O Hf O O O O O Hf Hf O O Hf Hf O O Hf O O O O O Hf O O O Hf Hf Hf O O Hf O O O Hf O O O O O O O O Hf O Hf Hf Hf Hf O O O O O O O O Hf Hf Hf Hf O O O O O Ca Ca La La O O O", "tags": "100111110011010010000000101011011001100100010100000110010011110011111001221221222221111112221121211121212221121212221122112211212111221212221111111111111", "positions_angstrom": [[5.538, 5.171, 9.978], [6.033, 1.217, 6.416], [3.886, 8.082, 8.732], [3.299, 7.073, 13.482], [9.188, 0.311, 12.94], [10.513, 7.322, 11.7], [9.819, 0.527, 10.168], [6.734, 3.912, 10.489], [4.447, 2.524, 8.143], [1.002, 2.716, 5.38], [0.747, 1.706, 11.887], [8.621, 2.441, 11.753], [8.086, 0.843, 8.102], [1.415, 7.85, 9.777], [3.244, 1.565, 8.673], [6.092, 9.52, 7.948], [2.674, 5.613, 14.021], [9.304, 9.105, 8.151], [6.905, 5.936, 6.145], [1.547, 9.244, 5.983], [5.449, 5.414, 8.395], [9.769, 4.477, 8.612], [0.288, 3.91, 7.512], [2.596, 6.413, 6.106], [6.375, 10.293, 12.53], [10.462, 9.365, 5.704], [7.602, 9.901, 10.223], [6.982, 0.121, 7.119], [1.901, 5.048, 16.992], [5.919, 6.442, 10.767], [2.14, 1.703, 5.994], [8.756, 5.151, 11.505], [5.457, 2.919, 11.158], [4.805, 9.402, 8.92], [7.857, 9.764, 6.05], [8.945, 3.353, 9.393], [10.24, 1.405, 16.77], [8.753, 5.523, 7.922], [1.642, 5.239, 5.508], [1.096, 5.111, 14.192], [5.622, 3.816, 6.244], [9.032, 7.354, 6.087], [8.516, 5.862, 6.358], [6.296, 10.528, 10.981], [4.952, 2.414, 6.592], [9.74, 1.139, 11.723], [9.152, 8.893, 6.516], [4.192, 6.049, 6.087], [2.104, 0.169, 5.442], [2.278, 7.878, 5.401], [9.487, 4.816, 5.497], [2.737, 1.568, 10.221], [2.659, 7.31, 11.985], [5.515, 5.344, 6.759], [2.284, 7.912, 8.484], [5.164, 9.447, 10.491], [2.138, 6.531, 7.661], [2.01, 1.713, 7.63], [8.781, 10.313, 9.17], [1.422, 8.146, 11.348], [10.318, 5.713, 11.404], [8.342, 3.732, 10.841], [3.814, 0.082, 8.51], [1.738, 9.137, 7.587], [0.124, 5.239, 9.848], [5.815, 1.497, 10.454], [0.563, 4.976, 12.638], [0.994, 3.665, 14.92], [2.103, 0.848, 11.594], [0.465, 4.179, 5.922], [3.65, 2.209, 5.645], [1.581, 9.753, 11.498], [8.511, 10.284, 22.428], [3.263, 3.273, 22.446], [8.77, 8.523, 18.314], [3.264, 10.278, 22.434], [5.707, 6.77, 22.495], [3.532, 8.519, 18.379], [7.136, 3.273, 20.954], [10.951, 3.277, 22.492], [8.511, 3.28, 22.422], [1.891, 10.278, 20.962], [10.952, 6.78, 22.486], [4.881, 8.457, 16.824], [9.882, 6.602, 18.142], [9.912, 10.298, 18.731], [7.381, 8.444, 16.894], [6.137, 3.264, 17.052], [8.647, 5.037, 18.405], [3.263, 6.78, 22.444], [5.707, 3.268, 22.49], [1.893, 3.279, 20.971], [3.447, 5.034, 18.31], [10.894, 6.266, 15.088], [11.276, 5.028, 20.676], [6.129, 10.213, 17.124], [3.299, 8.526, 20.482], [2.149, 10.313, 18.862], [5.936, 10.335, 15.108], [7.486, 1.454, 16.797], [8.548, 8.527, 20.477], [11.446, 6.975, 16.902], [11.274, 8.529, 20.67], [4.661, 6.727, 18.686], [3.302, 5.03, 20.489], [9.806, 8.528, 22.059], [4.555, 1.52, 22.067], [8.797, 1.542, 18.289], [6.368, 3.273, 15.129], [8.549, 5.036, 20.473], [3.577, 1.541, 18.365], [5.706, 10.27, 22.492], [7.357, 5.134, 16.921], [10.952, 10.278, 22.485], [9.802, 1.528, 22.056], [8.546, 1.529, 20.47], [9.889, 3.523, 17.968], [7.39, 6.816, 18.87], [11.275, 1.531, 20.672], [6.02, 1.521, 20.671], [7.442, 10.278, 18.779], [4.807, 5.12, 16.657], [6.025, 5.024, 20.68], [4.555, 8.52, 22.068], [7.446, 3.227, 18.792], [6.054, 6.784, 17.263], [9.803, 5.028, 22.059], [11.329, 10.27, 17.322], [7.137, 10.274, 20.96], [4.626, 3.351, 18.539], [4.922, 1.521, 16.84], [2.126, 6.871, 18.759], [3.299, 1.533, 20.482], [6.023, 8.522, 20.677], [2.946, 8.398, 14.28], [8.513, 6.779, 22.438], [2.181, 8.682, 16.843], [1.894, 6.779, 20.968], [7.142, 6.774, 20.965], [4.558, 5.021, 22.072], [11.539, 3.083, 16.85], [4.662, 10.256, 18.599], [3.152, 0.929, 12.786], [5.565, 2.886, 12.713], [2.108, 3.144, 18.708], [10.176, 8.677, 16.806], [4.822, 4.521, 14.19], [6.244, 7.92, 12.266], [7.336, 1.372, 14.106], [3.672, -0.047, 14.774], [4.878, 6.728, 13.5], [4.438, 4.044, 10.513], [2.277, 1.341, 16.686]]}, "run_times": ["melt and quench of 2 cells with the learned potential PET-MAD, 64 runs (153 atoms): 2,078 to 5,791 s each on 4 vCPUs (AMD EPYC, Intel Xeon).", "r²SCAN relaxation, 127 runs (153 atoms): 92 to 796 s each on 16 vCPUs (AMD EPYC, Intel Xeon).", "HSE06 single point, 4 runs (153 atoms): 467 to 1,190 s each on 16 vCPUs (AMD EPYC, Intel Xeon)."]}